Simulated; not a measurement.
{"film": "amorphous In–Ga–Zn oxide (In:Ga:Zn = 5:1:6)", "defect": "none", "method": "Plane-wave PAW DFT in VASP 6.6.1, with the potentials In_d, Ga_d_GW, Zn, O and H, at 450 eV, in a periodic amorphous cell of about 72 metal atoms, made self-consistent at the one k-point (¼, ¼, ¼). Each run begins with a rough one in PBEsol, which in a charged cell gives a BRMIX warning, as it starts from neutral atoms. Every run is a single point at a structure that r²SCAN relaxed in our DFT code, in a cell that a learned potential had quenched. The O K edge is the absorption of X-rays by one O's 1s electron, in the dipole approximation, as the mean of three polarisations. The cell is made self-consistent, without spin, with a whole 1s electron or half of one taken from that O and from the cell, in the meta-GGA r²SCAN or LAK. With that density held, the empty levels are found at four special k-points. A line's energy is its level, plus the cost in total energy of the whole hole in the same functional, plus one constant for each method, which puts crystalline ZnO's highest peak at 537.6 eV, the median of seven published spectra, which span 1.1 eV. Lines are Gaussians, 1 eV wide at half height, and there are no vibrations or excitations of a second electron. Everything is for 528 to 548 eV. The edge is where the cross-section first reaches 0.25 Mb, the mean energy is weighted by it, and a peak is a maximum that stands out by 3% of the highest. An initial-state shift is the depth of r²SCAN's 1s level with no hole, less the mean in the perfect cell. The O were drawn at random. In, Ga and Zn count as bonded to O within 2.65, 2.35 and 2.5 Å, and to H within 2.45, 2.2 and 2.25, and H to O within 1.3.", "film's_making": "The film is modelled by 7 cubic, periodic and stoichiometric cells of 162 atoms, with no surface and no hydrogen of their own. A learned potential cooled each from a melt, at 10 K/ps from 1,900 to 700 K, at no pressure. 1 more of this film's cells was dropped for beginning to crystallise. r²SCAN relaxed the cells to zero pressure, though a cube keeps a shear stress of about 1 GPa, and aged them: it put a vacancy (neutral, and +2) or a proton at each O, or a hydride beside each metal atom, relaxed, undid that and relaxed again, and kept any form that was over 0.04 eV lower with no O–O or metal–metal bond. A wider search can still find lower ones. A sputtered or ALD film isn't made so, and its structure may differ.", "known_errors": "At three sites in r²SCAN with a whole hole, a 3×3×3 mesh in place of the four k-points changed the cross-section by 1% on average, and moved the edge and peaks by at most 0.1 eV, though a faint peak can come or go. No larger cell was tried, and no second code has repeated a spectrum.", "lab_check": "Six measured peaks of crystalline β-Ga₂O₃, In₂O₃ and Mg(OH)₂ were compared with our nearest ones. On the scale that we had fixed beforehand, from the highest peaks of ZnO and MgO, r²SCAN's with a whole hole were 1.0 eV off on average, or 30% of the peaks' spacing, which misses our bar of 15%. That matched different peaks of MgO, so after seeing the spectra we set the scale here on ZnO alone. On it the miss is 0.5 eV (15%) with a whole hole in either functional, which is no fresh test. Half a hole does as well on the oxides, but gives no separate first peak in the hydroxide. The heights weren't checked, and we found no measured spectrum of a film like these or of a defect.", "series": "O K edges: perfect cells of amorphous In–Ga–Zn oxide (In:Ga:Zn = 5:1:6)", "cell": {"name": "cell 2", "atoms": "In30 Ga6 Zn36 O90", "side_Å": 12.76, "film's_density_g/cm³": 6.14}, "atoms": [{"O": "atom 143", "neighbours_(and_how_many_O_each_metal_has)": "Zn at 1.91 Å (4 O), In at 2.06 Å (5 O), In at 2.20 Å (6 O), Zn at 2.26 Å (5 O)", "initial-state_shift_in_r²SCAN_eV": -0.26, "cross-section_in_Mb_at_every_0.5_eV_from_528_eV": {"r²SCAN, whole hole": "0.00 0.00 0.00 0.00 0.03 0.08 0.16 0.30 0.47 0.53 0.61 0.69 0.72 0.80 0.82 0.72 0.66 0.67 0.69 0.71 0.73 0.65 0.60 0.61 0.62 0.65 0.64 0.59 0.52 0.44 0.38 0.39 0.40 0.38 0.36 0.32 0.29 0.30 0.34 0.36 0.36"}, "peaks_in_eV_(and_Mb)": {"r²SCAN, whole hole": "534.8 (0.82), 537.9 (0.73), 540.7 (0.65)", "r²SCAN, half a hole": "534.6 (0.84), 537.6 (0.84), 540.7 (0.85), 543.7 (0.51)", "LAK, whole hole": "534.7 (0.81), 537.8 (0.70), 540.7 (0.62)"}, "edge_eV": {"r²SCAN, whole hole": 531.35, "r²SCAN, half a hole": 531.03, "LAK, whole hole": 531.28}, "mean_energy_eV": {"r²SCAN, whole hole": 538.59, "r²SCAN, half a hole": 538.72, "LAK, whole hole": 538.56}}, {"O": "atom 90", "neighbours_(and_how_many_O_each_metal_has)": "Zn at 1.99 Å (4 O), In at 2.12 Å (5 O), In at 2.16 Å (5 O)", "initial-state_shift_in_r²SCAN_eV": -0.34, "cross-section_in_Mb_at_every_0.5_eV_from_528_eV": {"r²SCAN, whole hole": "0.00 0.00 0.00 0.01 0.03 0.09 0.23 0.53 0.82 0.96 0.93 0.76 0.63 0.64 0.66 0.59 0.50 0.49 0.55 0.60 0.64 0.67 0.68 0.64 0.51 0.42 0.41 0.44 0.46 0.45 0.43 0.38 0.33 0.33 0.33 0.34 0.36 0.37 0.37 0.40 0.40"}, "peaks_in_eV_(and_Mb)": {"r²SCAN, whole hole": "532.7 (0.97), 534.9 (0.66), 539.0 (0.68), 542.1 (0.46)", "r²SCAN, half a hole": "532.7 (1.10), 534.8 (0.79), 538.9 (0.88), 542.5 (0.57)", "LAK, whole hole": "532.5 (0.99), 538.9 (0.65), 542.1 (0.45)"}, "edge_eV": {"r²SCAN, whole hole": 531.04, "r²SCAN, half a hole": 530.87, "LAK, whole hole": 530.96}, "mean_energy_eV": {"r²SCAN, whole hole": 538.23, "r²SCAN, half a hole": 538.27, "LAK, whole hole": 538.18}}, {"O": "atom 118", "neighbours_(and_how_many_O_each_metal_has)": "Ga at 1.83 Å (4 O), In at 2.07 Å (5 O), In at 2.19 Å (6 O)", "initial-state_shift_in_r²SCAN_eV": -0.26, "cross-section_in_Mb_at_every_0.5_eV_from_528_eV": {"r²SCAN, whole hole": "0.00 0.00 0.00 0.00 0.01 0.02 0.07 0.15 0.29 0.48 0.78 1.00 0.99 0.88 0.84 0.83 0.75 0.70 0.75 0.71 0.63 0.63 0.60 0.55 0.55 0.55 0.56 0.55 0.48 0.39 0.35 0.32 0.32 0.33 0.33 0.31 0.30 0.29 0.29 0.29 0.31"}, "peaks_in_eV_(and_Mb)": {"r²SCAN, whole hole": "533.7 (1.02), 537.1 (0.75)", "r²SCAN, half a hole": "535.3 (1.00), 536.9 (0.91), 541.1 (0.72)", "LAK, whole hole": "533.7 (0.98), 537.1 (0.73)"}, "edge_eV": {"r²SCAN, whole hole": 531.85, "r²SCAN, half a hole": 531.86, "LAK, whole hole": 531.82}, "mean_energy_eV": {"r²SCAN, whole hole": 538.31, "r²SCAN, half a hole": 538.59, "LAK, whole hole": 538.29}}, {"O": "atom 99", "neighbours_(and_how_many_O_each_metal_has)": "Ga at 1.87 Å (4 O), Zn at 2.06 Å (4 O), In at 2.16 Å (6 O), In at 2.26 Å (5 O)", "initial-state_shift_in_r²SCAN_eV": -0.15, "cross-section_in_Mb_at_every_0.5_eV_from_528_eV": {"r²SCAN, whole hole": "0.00 0.00 0.00 0.00 0.00 0.01 0.04 0.10 0.21 0.38 0.61 0.81 0.88 0.89 0.88 0.79 0.77 0.80 0.72 0.68 0.78 0.90 0.91 0.77 0.59 0.50 0.47 0.46 0.46 0.46 0.43 0.40 0.39 0.37 0.34 0.33 0.33 0.35 0.37 0.39 0.38"}, "peaks_in_eV_(and_Mb)": {"r²SCAN, whole hole": "534.6 (0.89), 536.4 (0.80), 538.8 (0.92)", "r²SCAN, half a hole": "534.5 (0.90), 536.2 (0.89), 539.0 (1.07)", "LAK, whole hole": "534.5 (0.85), 538.7 (0.88)"}, "edge_eV": {"r²SCAN, whole hole": 532.14, "r²SCAN, half a hole": 532.01, "LAK, whole hole": 532.06}, "mean_energy_eV": {"r²SCAN, whole hole": 538.77, "r²SCAN, half a hole": 539.06, "LAK, whole hole": 538.75}}, {"O": "atom 72", "neighbours_(and_how_many_O_each_metal_has)": "In at 2.10 Å (4 O), Zn at 2.14 Å (5 O), In at 2.16 Å (5 O), Zn at 2.24 Å (5 O)", "initial-state_shift_in_r²SCAN_eV": 0.28, "cross-section_in_Mb_at_every_0.5_eV_from_528_eV": {"r²SCAN, whole hole": "0.00 0.00 0.00 0.00 0.02 0.08 0.18 0.34 0.55 0.73 0.86 1.01 0.99 0.85 0.79 0.71 0.64 0.62 0.69 0.80 0.77 0.66 0.56 0.47 0.40 0.39 0.42 0.40 0.39 0.38 0.34 0.30 0.29 0.29 0.29 0.30 0.30 0.31 0.34 0.34 0.33"}, "peaks_in_eV_(and_Mb)": {"r²SCAN, whole hole": "533.7 (1.03), 537.6 (0.81)", "r²SCAN, half a hole": "533.5 (1.02), 534.6 (1.01), 537.3 (0.97)", "LAK, whole hole": "533.6 (1.01), 537.6 (0.78)"}, "edge_eV": {"r²SCAN, whole hole": 531.25, "r²SCAN, half a hole": 530.95, "LAK, whole hole": 531.21}, "mean_energy_eV": {"r²SCAN, whole hole": 537.94, "r²SCAN, half a hole": 537.99, "LAK, whole hole": 537.93}}, {"O": "atom 113", "neighbours_(and_how_many_O_each_metal_has)": "Zn at 1.92 Å (4 O), Zn at 1.99 Å (4 O), Zn at 2.13 Å (5 O), In at 2.18 Å (6 O)", "initial-state_shift_in_r²SCAN_eV": 0.11, "cross-section_in_Mb_at_every_0.5_eV_from_528_eV": {"r²SCAN, whole hole": "0.00 0.00 0.00 0.00 0.01 0.03 0.07 0.16 0.31 0.51 0.72 1.08 1.34 1.10 0.79 0.65 0.56 0.58 0.68 0.72 0.64 0.50 0.49 0.53 0.58 0.59 0.51 0.47 0.47 0.46 0.42 0.39 0.36 0.36 0.40 0.39 0.38 0.40 0.41 0.42 0.41"}, "peaks_in_eV_(and_Mb)": {"r²SCAN, whole hole": "534.0 (1.34), 537.4 (0.72), 540.3 (0.59)", "r²SCAN, half a hole": "534.1 (1.35), 537.3 (0.88), 540.0 (0.73)", "LAK, whole hole": "533.9 (1.36), 537.4 (0.69), 540.3 (0.58)"}, "edge_eV": {"r²SCAN, whole hole": 531.82, "r²SCAN, half a hole": 531.64, "LAK, whole hole": 531.76}, "mean_energy_eV": {"r²SCAN, whole hole": 538.58, "r²SCAN, half a hole": 538.73, "LAK, whole hole": 538.52}}, {"O": "atom 121", "neighbours_(and_how_many_O_each_metal_has)": "Ga at 1.88 Å (4 O), Zn at 2.02 Å (4 O), In at 2.15 Å (6 O), Zn at 2.19 Å (5 O)", "initial-state_shift_in_r²SCAN_eV": 0.07, "cross-section_in_Mb_at_every_0.5_eV_from_528_eV": {"r²SCAN, whole hole": "0.00 0.00 0.00 0.00 0.00 0.01 0.03 0.07 0.16 0.32 0.60 0.90 1.02 1.06 1.13 1.01 0.76 0.57 0.58 0.67 0.79 0.89 0.87 0.73 0.66 0.66 0.62 0.54 0.50 0.44 0.38 0.34 0.28 0.26 0.26 0.25 0.24 0.24 0.24 0.26 0.28"}, "peaks_in_eV_(and_Mb)": {"r²SCAN, whole hole": "535.0 (1.13), 538.7 (0.90)", "r²SCAN, half a hole": "535.1 (1.30), 538.7 (1.06)", "LAK, whole hole": "534.8 (1.13), 538.7 (0.86)"}, "edge_eV": {"r²SCAN, whole hole": 532.32, "r²SCAN, half a hole": 532.24, "LAK, whole hole": 532.3}, "mean_energy_eV": {"r²SCAN, whole hole": 538.36, "r²SCAN, half a hole": 538.7, "LAK, whole hole": 538.34}}, {"O": "atom 97", "neighbours_(and_how_many_O_each_metal_has)": "In at 2.07 Å (5 O), In at 2.16 Å (6 O), In at 2.20 Å (6 O)", "initial-state_shift_in_r²SCAN_eV": -0.23, "cross-section_in_Mb_at_every_0.5_eV_from_528_eV": {"r²SCAN, whole hole": "0.00 0.00 0.00 0.00 0.03 0.09 0.18 0.31 0.50 0.71 0.87 0.86 0.88 0.94 0.87 0.72 0.63 0.59 0.59 0.63 0.66 0.69 0.70 0.67 0.57 0.47 0.38 0.33 0.31 0.29 0.26 0.25 0.29 0.31 0.28 0.27 0.31 0.32 0.32 0.34 0.36"}, "peaks_in_eV_(and_Mb)": {"r²SCAN, whole hole": "533.1 (0.88), 534.5 (0.94), 538.9 (0.70), 544.4 (0.31)", "r²SCAN, half a hole": "534.5 (1.13), 539.1 (0.94), 544.0 (0.37)", "LAK, whole hole": "534.6 (0.95), 539.2 (0.67), 544.5 (0.31)"}, "edge_eV": {"r²SCAN, whole hole": 531.3, "r²SCAN, half a hole": 531.07, "LAK, whole hole": 531.29}, "mean_energy_eV": {"r²SCAN, whole hole": 537.97, "r²SCAN, half a hole": 538.05, "LAK, whole hole": 537.97}}], "mean_spectrum_of_those_atoms": {"cross-section_in_Mb_at_every_0.5_eV_from_528_eV": {"r²SCAN, whole hole": "0.00 0.00 0.00 0.00 0.01 0.05 0.12 0.25 0.41 0.58 0.75 0.89 0.93 0.90 0.85 0.75 0.66 0.63 0.66 0.69 0.70 0.70 0.68 0.62 0.56 0.53 0.50 0.47 0.45 0.41 0.38 0.35 0.33 0.33 0.32 0.31 0.31 0.32 0.34 0.35 0.35", "r²SCAN, half a hole": "0.00 0.00 0.00 0.01 0.04 0.09 0.17 0.30 0.43 0.58 0.73 0.84 0.93 0.98 0.96 0.87 0.78 0.76 0.80 0.83 0.84 0.85 0.84 0.78 0.72 0.68 0.65 0.61 0.57 0.51 0.46 0.43 0.42 0.40 0.37 0.36 0.36 0.37 0.38 0.39 0.40", "LAK, whole hole": "0.00 0.00 0.00 0.00 0.02 0.06 0.13 0.27 0.43 0.58 0.74 0.87 0.92 0.88 0.82 0.72 0.64 0.61 0.63 0.67 0.68 0.67 0.64 0.60 0.54 0.51 0.48 0.46 0.43 0.40 0.37 0.34 0.33 0.33 0.32 0.31 0.31 0.32 0.33 0.34 0.35"}, "peaks_in_eV_(and_Mb)": {"r²SCAN, whole hole": "533.9 (0.93), 538.0 (0.70)", "r²SCAN, half a hole": "534.6 (0.99), 538.7 (0.85)", "LAK, whole hole": "533.9 (0.92), 537.9 (0.68)"}, "edge_eV": {"r²SCAN, whole hole": 531.51, "r²SCAN, half a hole": 531.31, "LAK, whole hole": 531.45}, "mean_energy_eV": {"r²SCAN, whole hole": 538.35, "r²SCAN, half a hole": 538.52, "LAK, whole hole": 538.32}}, "run_times": ["r²SCAN ground state, with core levels and field gradients, in VASP (162 atoms): 599 s on 16 vCPUs (AMD EPYC).", "r²SCAN single point with a core hole, and its absorption at that density, in VASP, 8 runs (162 atoms): 1,378 to 3,117 s each on 16 vCPUs (AMD EPYC).", "r²SCAN single point with half a core hole, and its absorption at that density, in VASP, 8 runs (162 atoms): 1,787 to 3,176 s each on 16 vCPUs (AMD EPYC, Intel Xeon).", "LAK single point with a core hole, and its absorption at that density, in VASP, 8 runs (162 atoms): 1,431 to 3,107 s each on 16 vCPUs (AMD EPYC, Intel Xeon).", "LAK ground state, with core levels and field gradients, in VASP (162 atoms): 936 s on 16 vCPUs (AMD EPYC)."]}